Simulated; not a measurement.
{"film": "amorphous InGaZnO₄", "defect": "an oxygen vacancy", "method": "Plane-wave PAW DFT in VASP 6.6.1, with the potentials In_d, Ga_d_GW, Zn, O and H, at 450 eV, in a periodic amorphous cell of about 72 metal atoms, made self-consistent at the one k-point (¼, ¼, ¼). Each run begins with a rough one in PBEsol, which in a charged cell gives a BRMIX warning, as it starts from neutral atoms. Every run is a single point at a structure that r²SCAN relaxed in our DFT code, in a cell that a learned potential had quenched. A defect's structure is a minimum from a search about one site. It needn't be the lowest there, nor its charge the stable one. The cell has one defect for about 100 O, and a uniform background cancels any charge. Its O are matched to the perfect film's by the least movement, which also names any vacant site, and a distance from the defect is from the nearest of that site and its H. The O K edge is the absorption of X-rays by one O's 1s electron, in the dipole approximation, as the mean of three polarisations. The cell is made self-consistent, without spin, with a whole 1s electron or half of one taken from that O and from the cell, in the meta-GGA r²SCAN or LAK. With that density held, the empty levels are found at four special k-points. A line's energy is its level, plus the cost in total energy of the whole hole in the same functional, plus one constant for each method, which puts crystalline ZnO's highest peak at 537.6 eV, the median of seven published spectra, which span 1.1 eV. Lines are Gaussians, 1 eV wide at half height, and there are no vibrations or excitations of a second electron. Everything is for 528 to 548 eV. The edge is where the cross-section first reaches 0.25 Mb, the mean energy is weighted by it, and a peak is a maximum that stands out by 3% of the highest. An initial-state shift is the depth of r²SCAN's 1s level with no hole, less the mean in the perfect cell. For that, the levels of the half of the atoms that lie furthest from the defect are aligned with the perfect cell's. The O is the hydroxyl's, or at a vacancy the one within 4 Å whose level the vacancy changes most, up or down. It's compared with the O at the same site of the perfect film. A film's spectrum would be the mean over all its O. The initial-state shifts aren't corrected for the charged defect's periodic images or background. In, Ga and Zn count as bonded to O within 2.65, 2.35 and 2.5 Å, and to H within 2.45, 2.2 and 2.25, and H to O within 1.3.", "film's_making": "The film is modelled by 8 cubic, periodic and stoichiometric cells of 168 atoms, with no surface and no hydrogen of their own. A learned potential cooled each from a melt, at 10 K/ps from 1,900 to 700 K, at no pressure. r²SCAN relaxed the cells to zero pressure, though a cube keeps a shear stress of about 1 GPa, and aged them: it put a vacancy (neutral, and +2) or a proton at each O, or a hydride beside each metal atom, relaxed, undid that and relaxed again, and kept any form that was over 0.04 eV lower with no O–O or metal–metal bond. A wider search can still find lower ones. A sputtered or ALD film isn't made so, and its structure may differ.", "known_errors": "At three sites in r²SCAN with a whole hole, a 3×3×3 mesh in place of the four k-points changed the cross-section by 1% on average, and moved the edge and peaks by at most 0.1 eV, though a faint peak can come or go. No larger cell was tried, and no second code has repeated a spectrum.", "lab_check": "Six measured peaks of crystalline β-Ga₂O₃, In₂O₃ and Mg(OH)₂ were compared with our nearest ones. On the scale that we had fixed beforehand, from the highest peaks of ZnO and MgO, r²SCAN's with a whole hole were 1.0 eV off on average, or 30% of the peaks' spacing, which misses our bar of 15%. That matched different peaks of MgO, so after seeing the spectra we set the scale here on ZnO alone. On it the miss is 0.5 eV (15%) with a whole hole in either functional, which is no fresh test. Half a hole does as well on the oxides, but gives no separate first peak in the hydroxide. The heights weren't checked, and we found no measured spectrum of a film like these or of a defect.", "series": "O K edges: oxygen vacancies in amorphous InGaZnO₄", "cell": {"name": "cell 4, site 162", "atoms_with_no_defect": "In24 Ga24 Zn24 O96", "side_Å": 12.96, "film's_density_g/cm³": 5.84}, "charge": "+2", "metals_about_the_vacant_site_in_the_perfect_film": "InGa2Zn", "atoms_within_4_Å_of_the_defect_or_described_below,_by_their_numbers_in_this_cell,_xyz_in_Å": "the vacant site: 0.00 0.00 0.00; O 114: 0.03 0.67 -1.91; Ga 39: -0.81 1.90 -0.74; O 159: 0.21 -2.17 -0.36; Ga 27: -0.10 -1.16 -1.91; In 6: -0.46 -1.55 1.67; O 158: -1.21 1.92 1.17; O 74: 1.66 -1.09 1.71; Zn 57: 2.35 0.61 1.19; O 160: 2.81 0.53 -0.62; O 155: 0.90 2.83 -0.36; O 163: -2.61 1.28 -0.96; O 157: -2.50 -1.35 1.26; O 110: -0.55 0.07 3.14; In 7: -3.00 0.68 1.15; O 112: -1.82 -1.51 -2.46; Ga 45: -0.04 1.87 2.93; Ga 29: 2.35 2.18 -1.35; In 12: 2.37 -2.53 0.36; O 134: 1.73 2.07 2.22; O 95: 1.01 -1.82 -3.23; O 138: -0.80 3.26 -2.18", "O": "atom 138", "is": "the most changed O within 4 Å", "neighbours_(and_how_many_O_each_metal_has)": "Ga at 1.98 Å (5 O), In at 2.08 Å (4 O), In at 2.16 Å (6 O), In at 2.32 Å (7 O)", "from_the_defect_Å": 4.0, "in_the_perfect_film": "Ga at 1.90 Å (6 O), In at 2.03 Å (4 O), In at 2.09 Å (6 O)", "moved_from_there_Å": 0.92, "initial-state_shift_in_r²SCAN_eV": -0.02, "of_which_the_change_from_the_perfect_film_eV": 0.55, "absorption_in_the_perfect_film": {"cross-section_in_Mb_at_every_0.5_eV_from_528_eV": {"r²SCAN, whole hole": "0.00 0.00 0.00 0.00 0.01 0.03 0.09 0.21 0.42 0.61 0.66 0.57 0.49 0.63 0.86 0.88 0.75 0.63 0.65 0.68 0.66 0.66 0.68 0.76 0.80 0.73 0.71 0.69 0.63 0.53 0.42 0.34 0.29 0.29 0.29 0.29 0.30 0.30 0.31 0.34 0.35", "r²SCAN, half a hole": "0.00 0.00 0.00 0.01 0.02 0.06 0.15 0.29 0.44 0.57 0.66 0.59 0.48 0.61 0.87 0.94 0.81 0.72 0.72 0.71 0.70 0.70 0.77 0.89 0.97 0.98 0.98 0.93 0.82 0.68 0.53 0.43 0.39 0.38 0.38 0.37 0.35 0.35 0.38 0.39 0.36", "LAK, whole hole": "0.00 0.00 0.00 0.00 0.01 0.03 0.10 0.23 0.44 0.60 0.63 0.53 0.47 0.63 0.88 0.88 0.71 0.60 0.62 0.65 0.64 0.63 0.64 0.71 0.76 0.72 0.70 0.70 0.64 0.52 0.40 0.32 0.28 0.28 0.29 0.29 0.30 0.30 0.31 0.34 0.33"}, "peaks_in_eV_(and_Mb)": {"r²SCAN, whole hole": "532.9 (0.66), 535.2 (0.90), 539.8 (0.80)", "r²SCAN, half a hole": "533.1 (0.66), 535.4 (0.95), 540.8 (0.98), 547.3 (0.39)", "LAK, whole hole": "532.8 (0.64), 535.2 (0.92), 539.9 (0.76)"}, "edge_eV": {"r²SCAN, whole hole": 531.6, "r²SCAN, half a hole": 531.37, "LAK, whole hole": 531.54}, "mean_energy_eV": {"r²SCAN, whole hole": 538.74, "r²SCAN, half a hole": 539.0, "LAK, whole hole": 538.72}}, "absorption_with_the_defect": {"cross-section_in_Mb_at_every_0.5_eV_from_528_eV": {"r²SCAN, whole hole": "0.00 0.00 0.00 0.00 0.00 0.01 0.05 0.15 0.40 0.72 0.87 0.93 1.05 1.00 0.72 0.51 0.45 0.43 0.43 0.48 0.59 0.68 0.69 0.68 0.67 0.64 0.59 0.56 0.56 0.56 0.57 0.57 0.53 0.48 0.44 0.44 0.41 0.35 0.31 0.30 0.28", "r²SCAN, half a hole": "0.00 0.00 0.00 0.00 0.01 0.04 0.10 0.24 0.46 0.68 0.83 1.00 1.06 1.05 0.91 0.71 0.58 0.50 0.50 0.56 0.67 0.74 0.74 0.77 0.80 0.77 0.71 0.67 0.68 0.71 0.72 0.68 0.60 0.56 0.58 0.56 0.49 0.41 0.38 0.36 0.32", "LAK, whole hole": "0.00 0.00 0.00 0.00 0.00 0.02 0.06 0.17 0.42 0.70 0.82 0.90 1.03 0.98 0.71 0.50 0.44 0.41 0.39 0.45 0.56 0.64 0.65 0.65 0.64 0.61 0.56 0.55 0.56 0.57 0.57 0.57 0.53 0.46 0.43 0.43 0.40 0.34 0.31 0.29 0.27"}, "peaks_in_eV_(and_Mb)": {"r²SCAN, whole hole": "534.2 (1.06), 538.8 (0.70)", "r²SCAN, half a hole": "534.0 (1.06), 540.0 (0.80), 542.9 (0.72)", "LAK, whole hole": "534.1 (1.04), 538.9 (0.66)"}, "edge_eV": {"r²SCAN, whole hole": 531.74, "r²SCAN, half a hole": 531.53, "LAK, whole hole": 531.7}, "mean_energy_eV": {"r²SCAN, whole hole": 538.84, "r²SCAN, half a hole": 538.99, "LAK, whole hole": 538.84}}, "change_from_the_perfect_film_eV": {"edge": {"r²SCAN, whole hole": 0.14, "r²SCAN, half a hole": 0.16, "LAK, whole hole": 0.15}, "mean energy": {"r²SCAN, whole hole": 0.1, "r²SCAN, half a hole": -0.01, "LAK, whole hole": 0.12}}, "run_times": ["r²SCAN ground state, with core levels and field gradients, in VASP, 2 runs (167 to 168 atoms): 685 to 1,881 s each on 16 vCPUs (AMD EPYC, Intel Xeon).", "r²SCAN single point with a core hole, and its absorption at that density, in VASP, 2 runs (167 to 168 atoms): 2,043 to 2,070 s each on 16 vCPUs (Intel Xeon).", "r²SCAN single point with half a core hole, and its absorption at that density, in VASP, 2 runs (167 to 168 atoms): 2,041 to 2,750 s each on 16 vCPUs (AMD EPYC).", "LAK single point with a core hole, and its absorption at that density, in VASP, 2 runs (167 to 168 atoms): 1,940 to 2,467 s each on 16 vCPUs (AMD EPYC, Intel Xeon).", "LAK ground state, with core levels and field gradients, in VASP, 2 runs (167 to 168 atoms): 803 to 911 s each on 16 vCPUs (AMD EPYC)."]}